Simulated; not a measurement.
{"material": "amorphous SiO₂/largely crystalline HfO₂ with an oxide layer of 75% Mg and 25% Zr", "family": "dipole layers between amorphous silica and largely crystalline hafnia", "design": {"dopant": "Zr", "codopant": "Mg", "share": 75}, "added_cations_1e14_per_cm2": {"Mg": 5.44, "Zr": 1.81}, "method": "Learned potentials made this structure. NEP89 quenched the two films, and PET-MAD relaxed them, and then, with every mass set to 25 u, melted the middle of the stack at 5000 K, held it at 3200 K for 4.5 ps, cooled it to 1400 K in 9 ps and then to 100 K, and relaxed it. r²SCAN at 500 eV (PAW, Γ point, dipole correction) then relaxed it for up to 12 steps, towards 0.12 eV/Å. Atoms tagged 0 stayed where the potentials put them, and those tagged 2 moved as one body. The undoped stacks' and crystalline oxides' values were calculated beforehand in the DFT code, with the same PAW files. A threshold shift is the vacuum step of a blank, which is the same stack with a layer of HfO₂, less this stack's.", "check_against_measurements": "This method missed its check: for six elements, differences between mean shifts were 0.32 V off, where 0.25 was allowed and predicting no change gives 0.44. That supports a large change's direction, and not its size. The other quantities are unchecked. No measured shift was compared for Zr.", "limits": "There is no silicon channel, gate metal or fixed charge, and the layer was put at the interface by hand. The potentials have no explicit long-range electrostatics. PET-MAD's energies favour large dipoles more than r²SCAN's do, so it probably exaggerates differences between layers. The slab's free faces can set its gap. The melt's height is fixed by an assumed volume for each oxide, which the added thickness mostly repeats.", "note": "This is one small glass. Its step scatters from glass to glass by 0.6 to 1.2 V, depending on the layer, so only the mean of many is a prediction. A state's shares are as the DFT code divides it among the atoms, and another division would give other shares.", "zero_of_the_shifts": "The blank only adds HfO₂ to HfO₂, which should shift nothing, yet its vacuum step lies 0.26 ± 0.05 V from that of the stack with no layer, for an unknown cause. So the zero of these shifts is unsure by about that much, and those from the blank were mostly more negative than the measured ones. This layer's mean shift is negative from the blank and positive from the stack with no layer, so the calculation doesn't show which way it moves a threshold.", "threshold_shift_of_all_cells_V": {"mean": -0.155, "standard_error": 0.074, "cells": 128, "mean_from_the_stack_with_no_layer": 0.11}, "r2SCAN": {"vacuum_step_hafnia_less_silica_eV": -1.882, "slab_gap_eV": 3.238, "highest_filled_state_shares": {"O": 0.95, "Si": 0.03, "Hf": 0.0, "Mg": 0.02, "Zr": 0.0}, "lowest_empty_state_shares": {"O": 0.4, "Si": 0.0, "Hf": 0.59, "Mg": 0.0, "Zr": 0.01}, "threshold_shift_V": 0.916, "largest_force_left_eV_per_angstrom": 0.055, "dopants": {"Mg": {"effective_coordination_number": 3.96, "oxygen_bond_angstrom": 2.007, "share_of_its_oxygens_on_Si": 0.8, "share_of_its_oxygens_on_Hf": 0.4}, "Zr": {"effective_coordination_number": 5.73, "oxygen_bond_angstrom": 2.123, "share_of_its_oxygens_on_Si": 0.2, "share_of_its_oxygens_on_Hf": 0.7}}, "Si_O_Si_bridges": 39, "oxygens_on_one_Si": 18, "O_O_bonds": 0}, "HSE06_on_that_structure": {"vacuum_step_hafnia_less_silica_eV": -1.968, "slab_gap_eV": 4.372}, "structure_from_the_learned_potentials": {"cell_angstrom": [10.5, 10.5, 28.0], "elements": "O Si Si Si O O O Si O O O O O O O Si O O Si Si O O Si O O Si O O Si O Si O Si O Si O O O Si O O O O O Si Si O O O Si O O O O Si O O Si O O O O O Si O Si O Si Si Si O O O O Hf O O O Hf Hf O Hf O Hf Hf O O Hf O O O O Hf O O O O Hf Hf O O O Hf O O Hf O O O O Hf O Hf Hf O O Hf Hf Hf O O O O O O O O O Hf O O Hf Hf Hf Hf O O O O Hf O O O O O O Mg O Zr Mg O Zr O Mg O Mg O Mg O O O Mg", "tags": "000101011001010100111011011100010111100000010000100101010111101011000101121212111112222212121112122222221121222112121211212212111121221211222111111111111111111111", "positions_angstrom": [[7.743, 0.365, 5.436], [9.655, 6.299, 8.055], [7.18, 1.645, 6.311], [7.864, 6.289, 12.548], [1.966, 5.513, 5.638], [2.648, 3.878, 9.584], [10.245, 7.582, 7.27], [1.953, 9.2, 10.182], [1.68, 0.188, 10.785], [6.762, 8.245, 5.242], [7.498, 1.3, 7.889], [8.715, 0.917, 14.866], [8.402, 5.485, 7.404], [3.325, 8.671, 10.819], [0.429, 5.288, 7.976], [7.438, 0.976, 13.828], [3.124, 0.401, 6.662], [3.268, 7.054, 7.4], [2.874, 3.387, 13.783], [1.792, 3.661, 10.952], [6.819, 6.556, 11.343], [9.973, 4.476, 5.684], [5.304, 5.941, 11.1], [5.637, 7.762, 15.534], [5.882, 6.712, 7.229], [9.409, 7.726, 14.545], [7.612, 0.082, 12.52], [7.166, 9.828, 9.979], [1.796, 0.036, 7.532], [5.55, 1.588, 6.112], [4.544, 6.226, 7.987], [5.229, 4.405, 11.377], [3.195, 3.532, 8.079], [9.261, 6.871, 9.484], [7.52, 3.81, 14.222], [9.14, 3.624, 14.378], [7.061, 2.496, 13.317], [1.057, 1.199, 8.427], [6.973, 10.341, 8.438], [4.412, 6.795, 5.102], [4.245, 4.676, 7.605], [9.366, 8.758, 5.25], [4.045, 2.17, 8.188], [2.814, 3.102, 12.141], [7.913, 9.271, 5.831], [8.308, 4.665, 6.007], [7.144, 5.593, 5.203], [2.264, 9.379, 8.578], [4.046, 2.331, 14.121], [2.872, 6.86, 5.823], [5.365, 10.351, 8.08], [4.797, 6.386, 9.587], [7.734, 9.245, 7.479], [0.716, 8.218, 10.516], [6.051, 6.814, 5.617], [0.612, 2.561, 10.664], [7.751, 3.126, 5.981], [6.42, 10.364, 11.388], [6.283, 0.499, 14.943], [1.083, 9.102, 17.124], [9.677, 0.255, 9.984], [1.903, 3.441, 7.067], [8.252, 7.664, 13.352], [0.908, 4.65, 6.544], [1.177, 4.981, 11.621], [4.152, 8.416, 12.145], [0.64, 10.018, 6.561], [0.274, 8.526, 6.07], [4.538, 0.976, 7.23], [0.534, 1.072, 9.985], [1.712, 7.989, 5.432], [5.54, 1.132, 11.157], [3.446, 9.048, 13.496], [2.224, 5.776, 21.077], [9.962, 2.247, 18.757], [10.197, 2.28, 20.87], [3.48, 4.839, 14.253], [2.225, 9.276, 21.08], [7.23, 3.892, 17.557], [4.729, 5.667, 18.812], [6.615, 3.611, 15.556], [1.929, 7.223, 17.423], [1.303, 3.348, 14.345], [3.691, 9.275, 22.477], [6.355, 0.532, 21.375], [7.47, 2.283, 21.078], [4.943, 5.781, 20.893], [6.355, 7.53, 21.375], [0.814, 2.402, 17.203], [4.986, 0.529, 22.85], [3.299, 5.556, 17.052], [7.801, 4.032, 22.894], [10.205, 9.24, 18.738], [3.34, 2.454, 16.97], [0.752, 5.585, 17.398], [7.468, 9.281, 21.08], [6.32, 1.909, 17.439], [3.691, 2.274, 22.477], [8.948, 2.28, 22.458], [10.24, 7.53, 22.824], [7.799, 0.533, 22.893], [10.196, 5.779, 20.87], [3.69, 5.775, 22.475], [4.942, 9.28, 20.894], [8.838, 2.411, 16.93], [2.356, 0.725, 17.306], [2.543, 7.524, 22.893], [0.759, 3.886, 19.261], [2.543, 4.025, 22.893], [4.986, 7.526, 22.85], [1.111, 0.525, 21.358], [3.586, 7.605, 18.521], [10.337, 2.21, 15.357], [1.111, 4.025, 21.355], [3.485, 10.158, 16.018], [2.542, 0.524, 22.898], [9.75, 5.752, 18.747], [8.948, 5.779, 22.457], [2.2, 3.965, 17.778], [2.685, 7.513, 15.547], [10.241, 4.027, 22.826], [5.792, 5.682, 17.004], [10.238, 0.53, 22.826], [4.986, 4.028, 22.851], [8.864, 7.717, 18.583], [4.944, 2.282, 20.894], [8.889, 0.281, 18.364], [8.768, 3.905, 18.998], [4.819, 9.141, 18.786], [0.842, 7.49, 19.221], [2.225, 2.274, 21.079], [1.873, 9.316, 14.838], [1.11, 7.526, 21.355], [8.946, 9.279, 22.458], [7.569, 0.598, 16.812], [7.47, 5.78, 21.078], [8.306, 5.652, 17.265], [6.092, 7.408, 19.161], [7.801, 7.53, 22.892], [6.355, 4.031, 21.376], [10.196, 9.28, 20.87], [3.619, 0.14, 18.717], [0.87, 0.559, 19.125], [3.383, 4.282, 19.243], [1.141, 0.666, 15.355], [8.544, 8.289, 15.87], [5.006, 2.18, 15.815], [6.15, 4.256, 19.194], [7.202, 7.418, 17.111], [0.068, 6.371, 10.868], [4.418, 6.819, 12.247], [4.343, 6.207, 15.403], [6.412, 9.517, 17.559], [4.918, 2.674, 12.036], [7.118, 5.249, 13.621], [10.5, 4.915, 13.453], [5.597, 9.147, 12.107], [4.975, 9.494, 14.869], [10.136, 6.328, 14.74], [9.236, 5.628, 12.086], [0.106, 8.8, 14.193], [9.388, 8.872, 9.872]]}, "structure_after_r2SCAN": {"cell_angstrom": [10.5, 10.5, 28.0], "elements": "O Si Si Si O O O Si O O O O O O O Si O O Si Si O O Si O O Si O O Si O Si O Si O Si O O O Si O O O O O Si Si O O O Si O O O O Si O O Si O O O O O Si O Si O Si Si Si O O O O Hf O O O Hf Hf O Hf O Hf Hf O O Hf O O O O Hf O O O O Hf Hf O O O Hf O O Hf O O O O Hf O Hf Hf O O Hf Hf Hf O O O O O O O O O Hf O O Hf Hf Hf Hf O O O O Hf O O O O O O Mg O Zr Mg O Zr O Mg O Mg O Mg O O O Mg", "tags": "000101011001010100111011011100010111100000010000100101010111101011000101121212111112222212121112122222221121222112121211212212111121221211222111111111111111111111", "positions_angstrom": [[7.743, 0.365, 5.436], [9.655, 6.299, 8.055], [7.18, 1.645, 6.311], [7.986, 6.213, 12.394], [1.966, 5.513, 5.638], [2.648, 3.902, 9.555], [10.245, 7.582, 7.27], [2.015, 9.175, 10.172], [1.742, 0.164, 10.781], [6.762, 8.245, 5.242], [7.498, 1.3, 7.889], [8.932, 0.799, 14.597], [8.402, 5.485, 7.404], [3.43, 8.619, 10.701], [0.429, 5.288, 7.976], [7.636, 0.89, 13.604], [3.124, 0.401, 6.662], [3.268, 7.054, 7.4], [3.067, 3.226, 13.619], [1.85, 3.606, 10.921], [6.891, 6.476, 11.239], [9.973, 4.476, 5.684], [5.38, 5.856, 11.035], [5.847, 7.673, 15.266], [5.882, 6.712, 7.229], [9.552, 7.734, 14.329], [7.764, -0.057, 12.339], [7.241, 9.706, 9.911], [1.796, 0.036, 7.532], [5.55, 1.588, 6.112], [4.544, 6.226, 7.987], [5.325, 4.321, 11.299], [3.195, 3.532, 8.079], [9.309, 6.864, 9.498], [7.728, 3.701, 13.985], [9.345, 3.544, 14.177], [7.299, 2.403, 13.052], [1.057, 1.199, 8.427], [6.973, 10.341, 8.438], [4.412, 6.795, 5.102], [4.245, 4.676, 7.605], [9.366, 8.758, 5.25], [4.045, 2.17, 8.188], [2.929, 2.962, 11.99], [7.913, 9.271, 5.831], [8.308, 4.665, 6.007], [7.144, 5.593, 5.203], [2.264, 9.379, 8.578], [4.237, 2.149, 13.893], [2.872, 6.86, 5.823], [5.365, 10.351, 8.08], [4.8, 6.365, 9.584], [7.734, 9.245, 7.479], [0.802, 8.182, 10.537], [6.051, 6.814, 5.617], [0.648, 2.528, 10.678], [7.751, 3.126, 5.981], [6.516, 10.237, 11.298], [6.474, 0.418, 14.704], [1.258, 8.895, 16.769], [9.726, 0.221, 10.015], [1.903, 3.441, 7.067], [8.379, 7.608, 13.158], [0.908, 4.65, 6.544], [1.313, 4.939, 11.626], [4.251, 8.338, 12.021], [0.64, 10.018, 6.561], [0.274, 8.526, 6.07], [4.538, 0.976, 7.23], [0.575, 1.04, 9.991], [1.712, 7.989, 5.432], [5.627, 0.987, 11.034], [3.552, 9.028, 13.318], [2.467, 5.596, 20.727], [10.199, 2.084, 18.446], [10.44, 2.101, 20.521], [3.732, 4.652, 14.026], [2.468, 9.097, 20.73], [7.48, 3.728, 17.265], [4.948, 5.507, 18.464], [6.826, 3.425, 15.301], [2.153, 7.029, 17.084], [1.522, 3.257, 14.226], [3.933, 9.095, 22.128], [6.598, 0.352, 21.026], [7.713, 2.103, 20.728], [5.185, 5.601, 20.544], [6.598, 7.35, 21.026], [1.05, 2.239, 16.92], [5.228, 0.349, 22.5], [3.528, 5.399, 16.718], [8.044, 3.852, 22.544], [10.416, 9.053, 18.392], [3.587, 2.282, 16.685], [0.972, 5.401, 17.062], [7.71, 9.102, 20.731], [6.576, 1.733, 17.194], [3.933, 2.095, 22.128], [9.19, 2.1, 22.108], [10.482, 7.351, 22.475], [8.042, 0.353, 22.543], [10.439, 5.6, 20.521], [3.932, 5.595, 22.126], [5.185, 9.101, 20.545], [9.07, 2.254, 16.656], [2.606, 0.582, 17.08], [2.785, 7.345, 22.544], [1.006, 3.718, 18.931], [2.785, 3.846, 22.544], [5.229, 7.347, 22.501], [1.354, 0.346, 21.009], [3.787, 7.43, 18.209], [10.555, 2.07, 15.102], [1.353, 3.845, 21.006], [3.7, 9.925, 15.871], [2.785, 0.345, 22.549], [9.98, 5.591, 18.414], [9.19, 5.599, 22.108], [2.437, 3.81, 17.44], [2.888, 7.338, 15.218], [10.484, 3.847, 22.477], [6.012, 5.549, 16.662], [10.481, 0.35, 22.476], [5.229, 3.849, 22.502], [9.082, 7.54, 18.291], [5.186, 2.102, 20.545], [9.13, 0.12, 18.077], [9.011, 3.751, 18.699], [4.988, 8.992, 18.433], [1.069, 7.313, 18.878], [2.468, 2.094, 20.73], [1.994, 9.18, 14.632], [1.353, 7.346, 21.006], [9.189, 9.1, 22.108], [7.801, 0.413, 16.538], [7.712, 5.601, 20.729], [8.524, 5.504, 16.951], [6.314, 7.248, 18.808], [8.043, 7.35, 22.543], [6.598, 3.851, 21.027], [10.438, 9.1, 20.521], [3.851, 0.03, 18.512], [1.112, 0.364, 18.79], [3.613, 4.119, 18.907], [1.378, 0.547, 15.096], [8.716, 8.332, 15.655], [5.255, 2.033, 15.565], [6.377, 4.104, 18.861], [7.391, 7.271, 16.837], [0.21, 6.312, 10.78], [4.51, 6.741, 12.216], [4.582, 6.097, 15.063], [6.627, 9.386, 17.299], [5.018, 2.553, 11.86], [7.27, 5.17, 13.488], [10.651, 4.892, 13.352], [5.717, 9.028, 12.047], [5.156, 9.4, 14.614], [10.289, 6.348, 14.584], [9.35, 5.53, 11.956], [0.23, 8.787, 13.896], [9.429, 8.84, 9.924]]}, "run_times": ["melt and quench of 2 cells with the learned potential PET-MAD, 64 runs (162 atoms): 2,016 to 4,498 s each on 4 vCPUs (AMD EPYC, Intel Xeon).", "r²SCAN relaxation, 128 runs (162 atoms): 100 to 1,011 s each on 16 vCPUs (AMD EPYC, Intel Xeon).", "HSE06 single point, 4 runs (162 atoms): 415 to 846 s each on 16 vCPUs (AMD EPYC, Intel Xeon)."]}